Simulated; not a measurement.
{"formula": "La3Ge5", "space_group": "Fdd2", "property": "plasma frequency and Fermi velocity", "method": {"name": "r²SCAN", "program": "The DFT code and BoltzTraP2 26.3.1", "known_error": "In our tests on 28 metals, its plasma frequencies missed the measured ones by 13% in the median and were mostly too high, most of all in the magnets Fe and FeSn, at 1.7 and 2.6 times the measured."}, "notes": ["BoltzTraP2 interpolated the bands from 259 irreducible k-points. The sums over the Fermi surface are at 300 K, without spin–orbit coupling. The plasma frequency is Drude's, unscreened. All electrons are taken to have one mean free path λ, which isn't calculated. Correlations that make electrons heavier are left out."], "values": {"plasma_frequency_eV": 2.0, "rms_fermi_velocity_1e5_m_per_s": 2.74, "resistivity_times_mean_free_path_1e-16_ohm_m2": 36.9, "lowest_plasma_frequency_eV": 1.64, "highest_plasma_frequency_eV": 2.52, "resistivity_times_mean_free_path_along_best_axis_1e-16_ohm_m2": 25.9, "resistivity_times_mean_free_path_along_worst_axis_1e-16_ohm_m2": 47.3}, "structure": {"cell": {"a": 6.11, "b": 18.27, "c": 14.384}, "sites": [["La", "8a", 0, 0, 0], ["La", "16b", 0.0048, 0.168, 0.4949], ["Ge", "8a", 0, 0, 0.5672], ["Ge", "16b", 0.0212, 0.1619, 0.9145], ["Ge", "16b", 0.0215, 0.3257, 0.5867]], "relaxed_in": "r²SCAN", "starting_structure": "a calculated one from the Materials Project"}, "ground_state": {"method": "r²SCAN", "program": "dft", "energy_above_hull_meV_per_atom": 0, "magnetic_order": "none"}, "notes_on_the_results": {"notes": ["The plasma frequency is 2.52 eV along b, 1.73 along a and 1.64 along c, with a root mean square of 2.00. On their own k-mesh, these sums have 0.51 states per eV and atom at the Fermi level.", "The resistivity times λ is 25.9 × 10⁻¹⁶ Ω m² along b, 46.1 along a and 47.3 along c, with a harmonic mean of 36.9."]}, "run_times": {"this_property": ["r²SCAN single point with band energies, 5 runs (16 atoms, 160 k-points): from 25 s (bands at 44 k-points) to 2.6 min (bands at 320 k-points) on 16 vCPUs (AMD EPYC), summing to 7.0 min.", "BoltzTraP2, band interpolation and Boltzmann transport, 3 runs (16 atoms, 6 bands): from 2 s (44 irreducible k-points) to 3 s (121 irreducible k-points) on 4 vCPUs (AMD EPYC), summing to 7 s.", "Together these used 1.9 vCPU-hours."]}}